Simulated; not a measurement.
{"formula": "CaY3Ga2", "space_group": "Pmc2_1", "property": "orbital make-up of the electronic states", "method": {"name": "r²SCAN, with Löwdin's projections of the states", "program": "our DFT code", "known_error": "In our tests on 61 crystals, our DFT code and VASP agreed within 0.05 eV on a centre and 1 point on a share nine times in ten, but another choice of orbitals often changes a share by 10 to 60% of itself, and typically moves a centre by 0.1 eV, or by 0.3 for an early metal's d and 0.7 for a metal's p."}, "notes": ["Our DFT code projects the states on free atoms' orbitals, made orthogonal by Löwdin's method, and our own script averages over energy, so counts and shares are approximate.", "A shell's centre is the mean energy of the middle 80% of its filled states, over all its element's atoms, and its marks are the means around their 10% and 90% points. Its count includes its share of the bonds, so a formally empty shell has one too.", "Energies are from the Fermi level, and states are counted down to −17 eV. A shell may have gaps between its marks, so its centre is a mean and needn't be a level. Weight in a distant band can pull a mark far out, and the centre too.", "Densities of states are of both spins, and are converged to about 5%, except beside narrow peaks and in dips. Those at the Fermi level are averaged over about 0.1 eV, so beside a steep edge they take in its tail.", "The rest of the states lies in shells that aren't named, such as most elements' outer s, or in no orbital, as between the atoms. Most metals' empty p shells aren't projected on, so their neighbours' counts and shares take in part of that weight.", "The empty d shell of Ca is projected on for the shares, and not for the counts.", "The d shells of Ca and Y are wide enough to take in part of the neighbours' states, so their weight in the filled states and at the Fermi level can be too high."], "caution": "The crystal's structure or ground state is in some doubt; see the notes after the results.", "structure": {"cell": {"a": 5.09, "b": 9.077, "c": 6.771}, "sites": [["Ca", "2a", 0, 0.0441, 0], ["Y", "2a", 0, 0.3258, 0.3178], ["Y", "2b", 0.5, 0.1683, 0.7065], ["Y", "2b", 0.5, 0.4638, 0.0251], ["Ga", "2a", 0, 0.347, 0.7732], ["Ga", "2b", 0.5, 0.1618, 0.2541]], "relaxed_in": "r²SCAN", "starting_structure": "a calculated one from the Alexandria database"}, "values": {"filled_shells": {"Y 4d": {"electrons_per_atom": 2.1, "centre_eV": -1.65, "lower_mark_eV": -4.9, "upper_mark_eV": -0.4}, "Ga 4s": {"electrons_per_atom": 1.3, "centre_eV": -6.3, "lower_mark_eV": -6.9, "upper_mark_eV": -4.9}, "Ga 4p": {"electrons_per_atom": 2.8, "centre_eV": -1.72, "lower_mark_eV": -3.0, "upper_mark_eV": -0.8}}, "states_at_the_fermi_level_per_eV_per_atom": 0.47, "mean_states_per_eV_per_atom_in_ranges_from_the_fermi_level": {"−1.5 to 0 eV": 0.71, "−0.3 to 0 eV": 0.51, "0 to 0.3 eV": 0.6, "0 to 1.5 eV": 0.99}, "shares_at_the_fermi_level_percent": {"Y 4d": 73, "Ga 4p": 12, "Ca 3d": 7, "Ga 4s": 1, "the rest": 7}, "states_at_the_fermi_level_per_eV_per_atom_of_its_element": {"Ca 3d": 0.21, "Y 4d": 0.69, "Ga 4s": 0.01, "Ga 4p": 0.17}}, "ground_state": {"method": "r²SCAN", "program": "our DFT code", "energy_above_hull_meV_per_atom": 64, "magnetic_order": "antiferromagnetic", "kind_of_order_is_decided_in_this_method": false}, "notes_on_the_results": {"notes": ["Within 1.5 eV of the Fermi level the density of states, per eV and atom and averaged over about 0.1 eV, is highest (1.24) at +1.35 eV. Within 1.5 eV of the Fermi level it is lowest (0.15) at −0.40 eV.", "The remaining notes are on the crystal's structure and ground state.", "The magnetic order is undecided, since the lowest states are too close to rank with confidence. DFT often gives a metal weak moments that the real one lacks, so this one's may not be real.", "In its magnetic order, a distortion strains the crystal by up to 0.2% and shifts atoms by up to 0.03 Å, which is averaged out in the structure that is given."]}, "run_times": {"this_property": ["Our DFT code, r²SCAN single point with density of states, 2 runs (24 atoms, 112 k-points, 468-point k-mesh for the density of states, spin-polarised): 8.9 to 11 min each on 16 vCPUs (AMD EPYC).", "Of these, the runs added for the analysis of the shells (methods run: r²SCAN) used 2.4 vCPU-hours.", "Of these, the runs added for the analysis of the Fermi level (methods run: r²SCAN) used 2.8 vCPU-hours.", "A calculation may also rest on runs that weren't added for it."]}}